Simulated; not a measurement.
{"formula": "CaAlO(BO3)", "space_group": "Ccc2", "property": "point defect", "of": {"defect": "Si on B's site"}, "method": {"name": "r²SCAN supercell at one k-point, searched from several starting structures in PBEsol, corrected for its size, and set against HSE06's band edges", "program": "VASP 6.6.1, with our DFT code for the band edges and the permittivity, and pydefect 0.10.1 for the correction", "known_error": "Twenty donors' levels were 0.15 eV from measured ones on average, but the seven deeper than 0.1 eV were 0.4 off and the worst 1.4; formation energies were 0.5 eV off for Schottky and Frenkel pairs, nearly all in halides, and a like calculation of neutral oxygen vacancies was 0.8 eV off."}, "notes": ["Charges from +1 to −1 were calculated, in a supercell of 84 atoms whose images lie 10.1 Å apart. There, at one mean-value k-point, away from Γ, VASP relaxed eleven defect structures with PBEsol, and then, with r²SCAN, the best at each charge that the defect held. A relaxation stops, often at its first step in the second functional, once it is predicted to gain under 4 meV more in the first or 8 meV in the second, and that gain is counted. One that runs out of steps may have up to 50 meV left. The size correction (after Kumagai and Oba) uses a static permittivity of 5.4 to 8.5 by axis.", "The remaining notes are on the crystal's structure and ground state.", "The gap in r²SCAN is typically 20 to 30% too narrow, by our tests."], "caution": "Some of these results are doubtful; see the notes after them.", "values": {"host_band_gap_eV": 6.59, "stable_charges": [1, -1], "further_charges_may_be_stable": true, "transition_levels": [{"charges": "+1/-1", "above_valence_band_eV": 4.98, "below_conduction_band_eV": 1.61}], "formation_energy_with_fermi_level_at_valence_band_top_eV": {"+1": -2.65, "0": 2.33, "-1": 7.31}, "formation_energy_with_fermi_level_in_mid_gap_eV": 0.64, "growth_for_these_energies": {"favours_the_defect": "most", "chemical_potentials_from_elements_at_0_K_eV": {"Si": -0.7, "B": -0.14}, "in_equilibrium_with": ["the phases into which the crystal would decompose, in its place", "solid Al₂O₃ from the Materials Project", "solid Ca₂B₂O₅ from the Materials Project", "solid B₆O from the Materials Project", "solid Ca₃(BO₃)₂ from the Materials Project", "solid Ca₃Al₂Si₃O₁₂ from the Materials Project"]}, "capture_of_a_carrier": {"charge_before": -1, "captures": "hole", "zero_phonon_line_eV": 4.98, "relaxation_energy_eV": 1.35, "mean_phonon_energy_meV": 76, "huang_rhys_factor": 17.7, "classical_barrier_to_nonradiative_capture_eV": 2.44, "emission_peak_if_radiative_eV": 3.63, "emission_width_at_300_K_eV": 0.79}}, "structure": {"cell": {"a": 8.259, "b": 15.232, "c": 5.751}, "sites": [["Ca", "8d", 0.1426, 0.093, 0], ["Al", "8d", 0.0136, 0.294, 0.2713], ["B", "8d", 0.2368, 0.39, 0.5342], ["O", "8d", 0.0316, 0.2332, 0.018], ["O", "8d", 0.131, 0.0579, 0.5632], ["O", "8d", 0.1511, 0.3671, 0.7316], ["O", "8d", 0.1881, 0.3611, 0.3169]], "relaxed_in": "r²SCAN", "starting_structure": "a measured one from the Crystallography Open Database"}, "ground_state": {"method": "r²SCAN", "program": "our DFT code", "energy_above_hull_meV_per_atom": 10, "magnetic_order": "none"}, "notes_on_the_results": {"notes": ["Aligned by the mean electrostatic potential, HSE06's valence-band top lies 0.84 eV below r²SCAN's, and its conduction-band bottom 0.30 eV above r²SCAN's, whose gap is 5.45 eV with the supercell's settings. Unless it is said below, a deep level stays put while those edges move, so its depth changes by that edge's shift.", "The level (+1/−1) takes more than one electron at once, but there the charge 0 lies 0.00 eV higher, so near that a negative U isn't shown.", "At a charge of +1, it has 4 O at 1.58 to 1.76 Å, where B had 3 O at 1.38 Å, and lies 0.8 Å off the site. At a charge of −1, it has 3 O at 1.69 to 1.71 Å, where B had 3 O at 1.38 Å, and lies 0.8 Å off the site.", "These energies put the crystal 10 meV per atom above its competing phases of other formulas, which is within the functional's error, so it is taken as level with them, which narrows the chemical potentials' range or fixes them.", "At a charge of −1 the defect can capture a hole from the valence-band top, which frees 4.98 eV. The atoms then move, by 2.0 amu^½ Å in mass-weighted distance, and give 1.35 eV to phonons, so the emission peaks at 3.63 eV. Of that relaxation, 0.43 eV is the correction for the cell's size, mostly for the ions' polarisation beyond it. The motion and its forces are only those within the cell. By the forces that set off that motion, the phonons' mean energy is 76 meV, and so the Huang–Rhys factor is 18. That makes the band 0.75 eV wide at half its height in the cold, and 0.79 eV at 300 K. The two states' parabolas cross 2.4 eV up, which is the classical barrier to capture without light. Any error in HSE06's gap passes into these energies. This capture is at the level (0/−1), 4.98 eV above the valence-band top and 1.61 eV below the conduction-band bottom. That isn't among the levels above, since the state at a charge of 0 misses being stable by 0.00 eV where it comes nearest. In that state, with one unpaired electron and 47% of the atoms' spin on one Si, it has 3 O at 1.61 to 1.63 Å, where B had 3 O at 1.38 Å, and lies 0.6 Å off the site. Stiff modes rule the phonons' mean energy, so the Huang–Rhys factor is a lower bound. The hole is taken from its band's edge, though by this method it first traps itself in this crystal, by 1.17 eV, which would lower the zero-phonon line by as much. In our tests in GaN, this method's emission peaks were 0.15 to 0.9 eV too low.", "O₂ is taken as no richer than at 1000 K and 1 bar, and all else is at 0 K. With the Fermi level less than 2.65 eV above the valence-band top its energy is below zero, so it would form until it had pushed the Fermi level back.", "Only the nearest neighbours are listed, so longer bonds may be left out. HSE06 often makes so wide a gap too narrow, by a few tenths of an eV or, in the widest, by over 2 eV, so levels may lie further from one edge or both than is given, and one just inside the true gap may be missed. The edges' error also passes into the formation energies of charged states, and of those with a shallow or localised carrier."]}, "run_times": {"this_property": ["Our DFT code, r²SCAN single point (28 atoms, 24 k-points): 9 s on 4 vCPUs (AMD EPYC).", "Our DFT code, HSE06 single point (28 atoms, 24 k-points): 47 s on 16 vCPUs (AMD EPYC).", "Our DFT code, r²SCAN single point with band energies (28 atoms, 48 k-points, bands at 4 k-points): 24 s on 4 vCPUs (AMD EPYC).", "Our DFT code, r²SCAN DFPT Γ-point phonons, permittivity and Born charges with their ground state (28 atoms, 24 k-points, further k-points of its own for the field's response): 74 s on 16 vCPUs (AMD EPYC).", "pydefect, finite-size charge corrections, 11 runs: 2 s each on 4 vCPUs (AMD EPYC), summing to 22 s.", "Its runs, timed or not, include those on the perfect crystal, and any on an element, but not those behind its hull of competing phases."]}}